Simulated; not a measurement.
{"material": "I4/mmm Pt₂Si(112) on Cmcm ZrGe₂(021)", "family": "joints between two conductors", "design": {"substrate": "ZrGe2", "film": "Pt2Si", "fit": 1}, "method": "One abrupt interface between two stoichiometric slabs in vacuum, at 0 K, with the film strained to the substrate. Indices are on the axes of each space group's standard setting. Each crystal was relaxed beforehand in r²SCAN+rVV10 in VASP. The learned potential PET-MAD ranked its faces and endings, and with D3 chose the arrangement, and but for magnetic metals and some other magnets set the film's thinning and inner displacements and each slab's far face, which DFT holds as they are. r²SCAN+rVV10 in our DFT code (PAW, 480 eV, dipole correction) relaxed up to 6 Å on each side of the interface, and the same atoms of each slab alone, for up to three pairs of endings. The values are those of the pair with the highest work of separation less the cost of its two cuts, which is the potential's less what the bare slabs gain in DFT.", "check_against_measurements": {"summary": "The works were compared with published values for 30 pairs. The 6 pairs of solid elements, whose values rest on estimated surface energies, were 0.27 J/m² off (root mean square), but the 24 of a metal on a carbide, nitride or boride, mostly measured as liquid drops and then raised by 28% (the median by which the solid metals' calculated surface energies exceed their liquids' measured surface tensions), were 1.3 J/m² too high on average, and their differences hardly beat predicting none (1.15 against 1.26 J/m²). The work functions of 41 faces, nearly all of elements, were 0.31 eV off, and 0.11 eV too low on average. Works between other compounds, and the distance, are unchecked. About a fifth of the library was added after this comparison: most of its magnets, ordered alloys and semimetals, every crystal of over 24 atoms, and those with Pr, Nd or a noble gas.", "properties": {"work of separation": {"bar": "missed, with an error in a change of 1.18 J/m², against a bar of 0.45 and 1.44 for predicting no change", "least_change_taken_as_resolved": "1.45 J/m²"}, "contact potential": {"bar": "missed, with an error in a change of 0.41 eV, against a bar of 0.30 and 0.82 for predicting no change", "least_change_taken_as_resolved": "0.45 eV"}}}, "warnings": ["Nothing tests how far the two crystals would react in time, or whether this interface could be grown. Other faces, endings or oxygen contents can give very different values."], "substrate": {"formula": "ZrGe2", "space_group": "Cmcm", "lattice_lengths_A": [3.81, 15.131, 3.762], "face": "(021)", "cells_in_the_ending": 1, "outer_planes_before_relaxing": "Ge, Ge at 0.4 Å, Zr₂ at 1.2 Å, Ge at 2.1 Å", "on_the_relaxed_bare_face": "each element's outermost atom lies at a depth of 0.0 Å for Ge and 1.1 Å for Zr", "bare_work_function_eV": 4.73}, "film": {"formula": "Pt2Si", "space_group": "I4/mmm", "lattice_lengths_A": [3.938, 3.938, 5.954], "face": "(112)", "cells_in_the_ending": 1, "outer_planes_before_relaxing": "Pt₂Si, Pt₂Si at 2.0 Å", "on_the_relaxed_bare_face": "each element's outermost atom lies at a depth of 0.0 Å for Si and 0.1 Å for Pt", "note": "The lattice lengths are the unstrained crystal's, and the bare levels the strained film's.", "bare_work_function_eV": 5.38}, "fit": "4 cells of Pt₂Si(112) on 3 of ZrGe₂(021), with [02-1] along [31-2], in 96.6 Å² and 144 atoms; the film is strained by +3.6% and +2.6% in the plane and −3.1% along its normal", "values": {"work_of_separation_J_per_m2": 2.31, "shortest_distance_across_A": 2.4, "contact_potential_eV": 0.65}, "standard_errors": {}, "definitions": {"work_of_separation_J_per_m2": "The energy to part the interface into two relaxed slabs, with the film still strained.", "shortest_distance_across_A": "The shortest distance between an atom of the substrate and one of the film.", "contact_potential_eV": "The film's work function less the substrate's, on the bare faces that join."}, "search": ["the learned potential PET-MAD, with D3's dispersion, relaxed 32 placings, and has a work of separation of 2.47 J/m² for this one", "ZrGe₂ ends, before relaxing and in one cell of its face, in Ge, Ge at 0.4 Å, Zr₂ at 1.2 Å, Ge at 2.1 Å", "Pt₂Si ends, before relaxing and in one cell of its face, in Pt₂Si, Pt₂Si at 2.0 Å"], "other_endings": [], "bonding": "shortest distance across 2.40 Å (Si–Ge, the film's atom first); contacts within 1.17 times their covalent radii and 0.7 Å of both atoms' shortest: Si–Ge 4.1 per nm² at 2.40–2.48 Å, Pt–Ge 10.4 per nm² at 2.45–2.64 Å, Pt–Zr 6.2 per nm² at 2.86–3.10 Å, Si–Zr 2.1 per nm² at 3.13 Å", "structure": {"cell_A": [[5.715, 8.449, 0.0], [-5.715, 8.449, 0.0], [0.0, 0.0, 38.4]], "symbols": "Ge Ge Zr Zr Ge Ge Ge Ge Zr Zr Ge Ge Ge Ge Zr Zr Ge Ge Ge Ge Zr Zr Ge Ge Ge Ge Zr Zr Ge Ge Ge Ge Zr Zr Ge Ge Ge Ge Zr Zr Ge Ge Ge Ge Zr Zr Ge Ge Ge Ge Zr Zr Ge Ge Ge Ge Zr Zr Ge Ge Ge Ge Zr Zr Ge Ge Ge Ge Zr Zr Ge Ge Pt Pt Si Pt Pt Si Pt Pt Si Pt Pt Si Pt Pt Si Pt Pt Si Pt Pt Si Pt Pt Si Pt Pt Si Pt Pt Si Pt Pt Si Pt Pt Si Pt Pt Si Pt Pt Si Pt Pt Si Pt Pt Si Pt Pt Si Pt Pt Si Pt Pt Si Pt Pt Si Pt Pt Si Pt Pt Si Pt Pt Si Pt Pt Si", "substrate_atoms": 72, "positions_from_the_learned_potential_A": [[0.0, 13.51, 7.26], [0.0, 9.61, 7.58], [-3.81, 6.88, 8.4], [1.9, 11.72, 8.58], [1.91, 8.9, 9.16], [-0.0, 13.75, 9.73], [-0.0, 11.33, 10.55], [-3.81, 7.99, 11.01], [1.9, 13.65, 11.76], [1.9, 9.93, 11.99], [0.0, 15.6, 12.68], [0.0, 12.16, 13.07], [0.0, 9.76, 13.98], [-3.81, 6.32, 14.37], [1.88, 11.98, 15.08], [-0.0, 16.73, 15.31], [0.0, 13.93, 16.03], [-0.0, 10.47, 16.5], [-3.83, 8.08, 17.26], [1.84, 13.08, 17.75], [1.9, 10.25, 18.49], [0.0, 15.03, 18.68], [0.0, 12.23, 19.49], [-0.0, 8.52, 19.89], [1.91, 5.06, 7.26], [-3.81, 9.61, 7.58], [3.81, 6.88, 8.4], [-1.91, 11.72, 8.58], [-1.9, 8.9, 9.16], [1.9, 5.3, 9.73], [1.9, 2.88, 10.55], [3.81, 7.99, 11.01], [-1.91, 13.65, 11.76], [-1.91, 9.93, 11.99], [1.9, 7.15, 12.68], [1.9, 3.71, 13.07], [-3.81, 9.76, 13.98], [3.81, 6.32, 14.37], [-1.89, 11.98, 15.08], [1.88, 8.27, 15.34], [1.94, 5.5, 16.08], [-3.77, 10.51, 16.43], [3.83, 8.07, 17.26], [-1.84, 13.08, 17.75], [-1.9, 10.25, 18.49], [2.07, 6.64, 18.74], [1.93, 3.88, 19.22], [-4.11, 8.76, 19.67], [-1.9, 5.06, 7.26], [3.81, 9.61, 7.58], [0.0, 6.88, 8.4], [-0.0, 3.27, 8.58], [0.0, 0.45, 9.16], [-1.91, 5.3, 9.73], [-1.91, 2.88, 10.55], [-0.0, 7.99, 11.01], [-0.0, 5.2, 11.76], [-0.0, 1.48, 11.99], [-1.9, 7.15, 12.68], [-1.9, 3.71, 13.07], [3.81, 9.76, 13.98], [-0.0, 6.32, 14.37], [-0.0, 3.57, 15.11], [-1.89, 8.27, 15.34], [-1.94, 5.5, 16.08], [3.77, 10.51, 16.43], [-0.0, 8.04, 17.4], [0.0, 4.8, 17.79], [-0.0, 1.99, 18.34], [-2.07, 6.64, 18.74], [-1.93, 3.88, 19.22], [4.11, 8.76, 19.67], [-1.34, 9.26, 31.01], [1.36, 9.26, 31.01], [0.01, 11.37, 31.14], [1.46, 11.36, 29.15], [-1.46, 11.36, 29.15], [-2.85, 9.24, 29.21], [-1.41, 9.22, 27.22], [1.41, 9.22, 27.22], [0.0, 11.33, 27.23], [1.46, 11.34, 25.29], [-1.45, 11.34, 25.29], [-2.9, 9.2, 25.29], [-1.36, 9.19, 23.48], [1.37, 9.19, 23.48], [0.01, 11.32, 23.29], [1.52, 11.34, 21.36], [-1.5, 11.34, 21.36], [-2.58, 9.18, 21.48], [-1.34, 13.49, 31.01], [1.36, 13.48, 31.01], [0.01, 15.59, 31.14], [-4.25, 7.14, 29.15], [4.26, 7.14, 29.15], [2.86, 5.02, 29.21], [-1.41, 13.45, 27.22], [1.41, 13.45, 27.22], [0.0, 15.55, 27.23], [-4.28, 7.07, 25.25], [4.29, 7.06, 25.25], [2.86, 4.96, 25.26], [-1.42, 13.4, 23.3], [1.42, 13.4, 23.3], [0.0, 15.49, 23.2], [-4.24, 6.86, 21.24], [4.25, 6.85, 21.24], [2.78, 4.94, 21.33], [4.38, 9.26, 31.01], [-4.36, 9.26, 31.01], [0.01, 2.92, 31.14], [1.46, 2.91, 29.15], [-1.46, 2.92, 29.15], [2.86, 9.24, 29.21], [4.31, 9.22, 27.22], [-4.3, 9.22, 27.22], [0.0, 2.88, 27.23], [1.44, 2.85, 25.26], [-1.43, 2.85, 25.26], [2.91, 9.2, 25.29], [4.3, 9.11, 23.31], [-4.29, 9.11, 23.31], [0.0, 2.78, 23.25], [1.39, 2.57, 21.27], [-1.38, 2.56, 21.27], [2.59, 9.18, 21.49], [-1.34, 5.04, 31.01], [1.36, 5.03, 31.01], [0.01, 7.14, 31.14], [1.46, 7.14, 29.15], [-1.46, 7.14, 29.15], [-2.85, 5.02, 29.21], [-1.41, 5.0, 27.22], [1.41, 5.0, 27.22], [0.0, 7.1, 27.23], [1.48, 7.06, 25.33], [-1.47, 7.06, 25.33], [-2.85, 4.96, 25.26], [-1.39, 4.88, 23.31], [1.4, 4.88, 23.31], [0.0, 7.0, 23.43], [1.43, 7.05, 21.48], [-1.42, 7.05, 21.48], [-2.77, 4.94, 21.33]], "relaxed_positions_A": [[0.0, 13.51, 7.26], [0.0, 9.61, 7.58], [-3.81, 6.88, 8.4], [1.9, 11.72, 8.58], [1.91, 8.9, 9.16], [-0.0, 13.75, 9.73], [-0.0, 11.33, 10.55], [-3.81, 7.99, 11.01], [1.9, 13.65, 11.76], [1.9, 9.93, 11.99], [0.0, 15.6, 12.68], [0.0, 12.16, 13.07], [0.0, 9.76, 13.98], [-3.81, 6.32, 14.37], [1.89, 11.97, 15.08], [0.0, 16.73, 15.32], [0.0, 13.93, 16.03], [0.0, 10.46, 16.52], [-3.84, 8.12, 17.29], [1.85, 13.06, 17.76], [1.91, 10.28, 18.54], [0.0, 15.0, 18.71], [0.0, 12.31, 19.55], [0.0, 8.55, 19.9], [1.91, 5.06, 7.26], [-3.81, 9.61, 7.58], [3.81, 6.88, 8.4], [-1.91, 11.72, 8.58], [-1.9, 8.9, 9.16], [1.9, 5.3, 9.73], [1.9, 2.88, 10.55], [3.81, 7.99, 11.01], [-1.91, 13.65, 11.76], [-1.91, 9.93, 11.99], [1.9, 7.15, 12.68], [1.9, 3.71, 13.07], [-3.81, 9.76, 13.98], [3.81, 6.32, 14.37], [-1.89, 11.97, 15.08], [1.89, 8.27, 15.36], [1.96, 5.5, 16.07], [-3.77, 10.53, 16.44], [3.85, 8.12, 17.29], [-1.85, 13.06, 17.76], [-1.91, 10.28, 18.54], [2.11, 6.66, 18.76], [1.9, 3.92, 19.26], [-4.16, 8.78, 19.72], [-1.9, 5.06, 7.26], [3.81, 9.61, 7.58], [0.0, 6.88, 8.4], [-0.0, 3.27, 8.58], [0.0, 0.45, 9.16], [-1.91, 5.3, 9.73], [-1.91, 2.88, 10.55], [-0.0, 7.99, 11.01], [-0.0, 5.2, 11.76], [-0.0, 1.48, 11.99], [-1.9, 7.15, 12.68], [-1.9, 3.71, 13.07], [3.81, 9.76, 13.98], [0.0, 6.32, 14.37], [0.0, 3.57, 15.1], [-1.89, 8.27, 15.36], [-1.95, 5.5, 16.07], [3.77, 10.53, 16.44], [0.0, 8.02, 17.42], [0.0, 4.83, 17.8], [0.0, 2.02, 18.33], [-2.11, 6.66, 18.76], [-1.9, 3.92, 19.26], [4.16, 8.78, 19.72], [-1.34, 9.25, 31.0], [1.36, 9.24, 31.0], [0.0, 11.35, 31.14], [1.46, 11.35, 29.14], [-1.46, 11.35, 29.14], [-2.85, 9.23, 29.21], [-1.41, 9.2, 27.22], [1.41, 9.2, 27.22], [0.0, 11.31, 27.22], [1.45, 11.34, 25.28], [-1.45, 11.33, 25.28], [-2.9, 9.19, 25.29], [-1.36, 9.2, 23.47], [1.37, 9.2, 23.47], [0.0, 11.33, 23.31], [1.53, 11.39, 21.41], [-1.53, 11.39, 21.41], [-2.53, 9.21, 21.43], [-1.34, 13.47, 31.0], [1.36, 13.47, 31.0], [0.0, 15.57, 31.14], [-4.25, 7.12, 29.14], [4.26, 7.12, 29.14], [2.86, 5.0, 29.21], [-1.41, 13.43, 27.22], [1.41, 13.43, 27.22], [0.0, 15.53, 27.22], [-4.28, 7.07, 25.26], [4.28, 7.07, 25.26], [2.84, 4.95, 25.26], [-1.42, 13.42, 23.33], [1.42, 13.42, 23.33], [0.0, 15.5, 23.24], [-4.25, 6.9, 21.27], [4.25, 6.9, 21.27], [2.79, 4.99, 21.31], [4.37, 9.25, 31.0], [-4.36, 9.24, 31.0], [0.0, 2.9, 31.14], [1.46, 2.9, 29.14], [-1.46, 2.9, 29.14], [2.86, 9.23, 29.21], [4.31, 9.2, 27.22], [-4.3, 9.2, 27.22], [0.0, 2.86, 27.22], [1.43, 2.82, 25.24], [-1.43, 2.82, 25.24], [2.9, 9.19, 25.29], [4.28, 9.1, 23.29], [-4.28, 9.1, 23.29], [0.0, 2.75, 23.19], [1.39, 2.51, 21.22], [-1.39, 2.51, 21.22], [2.53, 9.21, 21.43], [-1.34, 5.02, 31.0], [1.36, 5.02, 31.0], [0.0, 7.12, 31.14], [1.46, 7.12, 29.14], [-1.46, 7.12, 29.14], [-2.85, 5.0, 29.21], [-1.41, 4.98, 27.22], [1.41, 4.98, 27.22], [0.0, 7.09, 27.22], [1.47, 7.06, 25.31], [-1.47, 7.06, 25.31], [-2.83, 4.95, 25.26], [-1.4, 4.85, 23.28], [1.4, 4.85, 23.28], [0.0, 6.94, 23.43], [1.42, 7.09, 21.49], [-1.42, 7.09, 21.49], [-2.79, 4.99, 21.31]], "largest_force_eV_per_A": 0.02}, "run_times": ["structure search with the learned potential PET-MAD and D3 (144 atoms): 184 s on 16 vCPUs (AMD EPYC).", "r²SCAN+rVV10 relaxation of a slab in our DFT code, 3 runs (72 to 144 atoms): 49 to 507 s each on 16 vCPUs (AMD EPYC, Intel Xeon).", "r²SCAN+rVV10 single point of a slab in our DFT code (144 atoms): 198 s on 60 vCPUs (AMD EPYC).", "r²SCAN+rVV10 single point of a slab in our DFT code, 2 runs (72 atoms): 70 to 111 s each on 16 vCPUs (AMD EPYC)."]}